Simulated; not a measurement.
{"formula": "BiTe2", "space_group": "C2/m", "property": "orbital make-up of the electronic states", "method": {"name": "r²SCAN+rVV10, with Löwdin's projections of the states", "program": "our DFT code", "known_error": "In our tests on 61 crystals, our DFT code and VASP agreed within 0.05 eV on a centre and 1 point on a share nine times in ten, but another choice of orbitals often changes a share by 10 to 60% of itself, and typically moves a centre by 0.1 eV, or by 0.3 for an early metal's d and 0.7 for a metal's p."}, "notes": ["Our DFT code projects the states on free atoms' orbitals, made orthogonal by Löwdin's method, and our own script averages over energy, so counts and shares are approximate.", "A shell's centre is the mean energy of the middle 80% of its filled states, over all its element's atoms, and its marks are the means around their 10% and 90% points. Its count includes its share of the bonds, so a formally empty shell has one too.", "Energies are from the valence-band top, and states are counted down to −17 eV. A shell may have gaps between its marks, so its centre is a mean and needn't be a level. Weight in a distant band can pull a mark far out, and the centre too.", "The shares of the highest filled and the lowest empty state are means over any states that are degenerate with them. Those within 0.3 eV can differ, since a flatter band nearby can outweigh that state.", "The rest of the states lies in shells that aren't named, such as most elements' outer s, or in no orbital, as between the atoms.", "These states are calculated without spin–orbit coupling, which would split Bi 6p and Te 5p, and could mix or swap the make-up of the band edges.", "The remaining notes are on the crystal's structure and ground state.", "Without spin–orbit coupling, the gap in r²SCAN+rVV10 of a compound of Pb, Bi or Po can be far wider than the real one, as it is in PbTe and Bi₂Te₃.", "With spin–orbit coupling a gap in r²SCAN+rVV10 is usually too narrow, so it needn't be nearer the real one than the gap without."], "caution": "The crystal's structure or ground state is in some doubt; see the notes after the results.", "values": {"filled_shells": {"Bi 6s": {"electrons_per_atom": 2.0, "centre_eV": -11.01, "lower_mark_eV": -13.1, "upper_mark_eV": -5.7}, "Bi 6p": {"electrons_per_atom": 2.6, "centre_eV": null, "lower_mark_eV": null, "upper_mark_eV": -1.6}, "Te 5s": {"electrons_per_atom": 1.9, "centre_eV": -11.01, "lower_mark_eV": -12.9, "upper_mark_eV": -7.5}, "Te 5p": {"electrons_per_atom": 4.3, "centre_eV": -2.58, "lower_mark_eV": -5.5, "upper_mark_eV": -0.8}}, "shares_within_0.3_eV_of_the_valence_band_top_percent": {"Te 5p": 89, "Bi 6p": 5, "Bi 6s": 3, "Te 5s": 1, "the rest": 2}, "shares_within_0.3_eV_of_the_conduction_band_bottom_percent": {"Bi 6p": 44, "Te 5p": 43, "Te 5s": 9, "Bi 6s": 1, "the rest": 3}, "shares_of_the_highest_filled_state_percent": {"Te 5p": 93, "Bi 6s": 4, "Bi 6p": 1, "the rest": 2}, "shares_of_the_lowest_empty_state_percent": {"Bi 6p": 48, "Te 5p": 38, "Te 5s": 11, "Bi 6s": 1, "the rest": 3}}, "structure": {"cell": {"a": 18.362, "b": 4.422, "c": 13.193, "beta": 128.14}, "sites": [["Bi", "4i", 0.1164, 0, 0.4045], ["Bi", "4i", 0.1969, 0, 0.0854], ["Te", "4i", 0.1542, 0, 0.8325], ["Te", "4i", 0.2954, 0, 0.6616], ["Te", "4i", 0.4082, 0, 0.4494], ["Te", "4i", 0.4624, 0, 0.0645]], "relaxed_in": "r²SCAN+rVV10", "starting_structure": "a guess, made by putting other elements into another crystal's structure, and relaxing or resizing it with learned potentials"}, "ground_state": {"method": "r²SCAN+rVV10", "program": "our DFT code", "energy_above_hull_meV_per_atom": 47, "magnetic_order": "none"}, "notes_on_the_results": {"notes": ["Part of Bi 6p lies far down, among the s bands, which pull its lower mark down to −8.9 eV, and can pull its centre too, which comes out at −3.57 eV, so neither is given as a value.", "The remaining notes are on the crystal's structure and ground state.", "Learned potentials relaxed some other structures of this formula and put them higher, and DFT didn't calculate them, so one may still be lower."]}, "run_times": {"this_property": ["Our DFT code, r²SCAN+rVV10 single point with density of states (12 atoms, 7×7×7 k-mesh, 13×13×13 k-mesh for the density of states): 2.3 min on 16 vCPUs (AMD EPYC)."]}}